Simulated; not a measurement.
{"formula": "Na3PdCr2S6", "space_group": "C2/m", "property": "refractive index and optical absorption", "method": {"name": "r²SCAN by independent particles, moved to HSE06's gap, without excitons, local fields, phonons or spin–orbit coupling", "program": "dft", "known_error": "We have no test on magnets, and in our tests on 54 other crystals with direct gaps over 1.2 eV, it missed the refractive index measured below the gap by 3% on average."}, "notes": ["HSE06 can open a false gap in a magnetic chalcogenide, pnictide or intermetallic compound of V, Cr, Fe, Co or Ni that is really a metal, or make a real gap far too wide: in one of our tests three times the measured one.", "The onsets share the error of HSE06's gap. In our tests on 44 magnetic insulators of 3d metals, HSE06 missed the measured gap, mostly an edge of absorption, by 0.7 eV on average, and was usually too wide.", "The remaining notes are on the crystal's structure and ground state.", "r²SCAN can choose the wrong magnetic order, or give one to a crystal that really has none."], "caution": "Some of these results are doubtful; see the notes after them.", "values": {"refractive_index_at_long_wavelengths": 2.91, "electronic_permittivity": 8.51, "refractive_index_at_589_nm": 3.82, "refractive_index_at_589_nm_by_polarisation": {"nearly perpendicular to the ab plane": 2.88, "at 5° from a": 4.06, "along b": 4.52}, "birefringence_at_long_wavelengths": 0.514, "birefringence_at_589_nm": 1.647, "abbe_number": null, "onset_of_direct_absorption_at_1_per_μm_eV": 1.11, "onset_above_band_gap_eV": 0.13, "onset_of_direct_absorption_at_10_per_μm_eV": 1.61, "direct_absorption_at_589_nm_per_μm": 10, "efficiency_of_an_ideal_solar_cell_0.5_μm_thick_by_direct_absorption_percent": 23.0}, "structure": {"cell": {"a": 6.188, "b": 10.86, "c": 6.75, "beta": 107.24}, "sites": [["Na", "2a", 0, 0, 0], ["Na", "4g", 0, 0.3369, 0], ["Pd", "2d", 0, 0.5, 0.5], ["Cr", "4h", 0, 0.169, 0.5], ["S", "4i", 0.2328, 0, 0.6922], ["S", "8j", 0.241, 0.329, 0.7058]], "relaxed_in": "r²SCAN", "starting_structure": "a calculated one from the Alexandria database"}, "ground_state": {"method": "r²SCAN", "program": "dft", "energy_above_hull_meV_per_atom": 48, "magnetic_order": "antiferromagnetic"}, "notes_on_the_results": {"notes": ["Every transition is moved up by 0.70 eV, which makes the least direct gap 1.00 eV, as in HSE06. That is also its band gap, to within 0.02 eV.", "The transition across r²SCAN's least direct gap is forbidden or nearly so: its Kane energy 2|p|²/m is under 0.01 eV. The first transition at that point whose mean Kane energy is 1 eV or more lies 2.38 eV higher.", "Some polarisation reaches 1 per μm at 1.09 eV, and each has done so by 1.28 eV. But they don't all reach it at once until 1.52 eV.", "Up to 8 eV, the mean ε₂, smoothed by 0.1 eV, has peaks of 2.1 at 1.6 eV, 8.0 at 2.6 eV and 8.4 at 3.3 eV.", "Light of 589 nm lies above the direct gap, so the index there is the real part of a complex one, which we haven't tested and which can change fast with the wavelength. The mean index doesn't rise from 656 nm to 486, where it is 3.30 and 3.29, so it has no Abbe number.", "The mean indices, the absorption, its onsets and the efficiency are from n and k averaged over the three principal polarisations, whose permittivities are the eigenvalues of the complex tensor. The electronic permittivity is the mean of those eigenvalues in the static limit, and so needn't be the mean index squared. At 589 nm the three polarisations have indices of 2.88, 4.05 and 4.52, and coefficients 4πk/λ of 1.5, 5.7 and 23 per μm. The onsets that are given for single polarisations are for linear ones, which needn't be these. Where the polarisations differ much, a real film or powder can be far from their mean, depending on its grains' size and orientation.", "Sunlight (AM1.5G) offers 49.2 mA/cm² above the band gap of 0.98 eV, of which a film 500 nm thick on a mirror, with no reflection at its front, absorbs 36.4. With only the radiative loss of a perfect absorber with that gap, a film's efficiency would be 23.0%. That is as uncertain as the absorption near the edge.", "The shift exceeds the gap that it corrects, so the strength of the absorption near the edge is uncertain. Where that absorption is strong, the index is uncertain too, even at long wavelengths. In a magnet one shift for all transitions is crude, and those within an ion's own shell, which colour many such crystals, are missing.", "The remaining notes are on the crystal's structure and ground state.", "Calculated moments can open a gap as narrow as this crystal's in one that is really a metal, as r²SCAN's do in TaSe₂, though a real gap may also be wider."]}, "run_times": {"this_property": ["HSE06 single point with band energies, 2 runs (24 atoms, 24 k-points, spin-polarised): 46 s (bands at 6 k-points) and 53 s (bands at 5 k-points) on 16 vCPUs (AMD EPYC).", "HSE06 single point with band energies (24 atoms, 24 k-points, bands at 6 k-points, spin-polarised): 45 s on 32 vCPUs (Intel Xeon).", "PBEsol+U single point, 6 runs (24 atoms, 9 k-points, spin-polarised): 5 to 9 s each on 4 vCPUs (AMD EPYC), summing to 42 s.", "PBEsol+U search for the lowest filling of the orbitals (24 atoms, 9 k-points, spin-polarised, light settings): 8 s on 4 vCPUs (AMD EPYC).", "r²SCAN single point with independent-particle optics (24 atoms, 256 k-points, 225 bands, k·p interpolation between the k-points, spin-polarised): 10 min on 16 vCPUs (Intel Xeon).", "r²SCAN single point with independent-particle optics (24 atoms, 256 k-points, 1 k-point for the optics, 59 empty bands, spin-polarised): 81 s on 16 vCPUs (Intel Xeon).", "Together these used 4.0 vCPU-hours."]}}